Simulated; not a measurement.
{"formula": "Cs3HgMn2Br9", "space_group": "R3m", "property": "orbital make-up of the electronic states", "method": {"name": "r²SCAN+U+rVV10 (U = 1.7 eV on Mn), with Löwdin's projections of the states", "program": "our DFT code", "known_error": "In our tests on eleven compounds of Cr to Ni, VASP's U, which acts on other orbitals than our DFT code's, gave the d states 1 to 9 points more of the valence edge, in one made the lowest empty state another band's, and moved the d states' centre up by up to 0.4 eV and the anion's p down by up to 0.6 in the five where those were compared, while another choice of orbitals often changes a share by 10 to 60% of itself."}, "notes": ["Our DFT code projects the states on free atoms' orbitals, made orthogonal by Löwdin's method, and our own script averages over energy, so counts and shares are approximate.", "A shell's centre is the mean energy of the middle 80% of its filled states, over all its element's atoms, and its marks are the means around their 10% and 90% points. Its count includes its share of the bonds, so a formally empty shell has one too.", "Energies are from the valence-band top, and states are counted down to −12 eV, or −17 for Cs 5p, Hg 5d and Br 4p. A shell may have gaps between its marks, so its centre is a mean and needn't be a level. Weight in a distant band can pull a mark far out, and the centre too.", "The U lowers the filled states of the shell that it acts on and raises the empty ones, so these figures depend on its size.", "The shares of the highest filled and the lowest empty state are means over any states that are degenerate with them. Those within 0.3 eV can differ, since a flatter band nearby can outweigh that state.", "The empty d shell of Cs isn't projected on, so the other atoms' shares take in part of that weight.", "These states are calculated without spin–orbit coupling, which would split Br 4p, Cs 5p and Hg 5d.", "The remaining notes are on the crystal's structure and ground state.", "In our tests on five chlorides and bromides, the gap in r²SCAN with a U was up to 1.5 eV too narrow.", "r²SCAN+U+rVV10 can choose the wrong magnetic order, or give one to a crystal that really has none."], "caution": "Some of these results are doubtful; see the notes after them.", "structure": {"cell": {"a": 7.649, "c": 29.12}, "sites": [["Cs", "3a", 0, 0, 0], ["Cs", "3a", 0, 0, 0.2222], ["Cs", "3a", 0, 0, 0.4461], ["Hg", "3a", 0, 0, 0.6089], ["Mn", "3a", 0, 0, 0.7219], ["Mn", "3a", 0, 0, 0.8337], ["Br", "9b", 0.1621, 0.8379, 0.7785], ["Br", "9b", 0.1667, 0.8333, 0.3354], ["Br", "9b", 0.1707, 0.8293, 0.5539]], "relaxed_in": "r²SCAN+U+rVV10 (U = 1.7 eV on Mn)", "starting_structure": "a calculated one, made by putting other elements into a structure from the Materials Project or the Crystallography Open Database and relaxing it with the learned potential PET-OMat"}, "values": {"filled_shells": {"Cs 5p": {"electrons_per_atom": 6.0, "centre_eV": -7.14, "lower_mark_eV": -7.2, "upper_mark_eV": -7.0}, "Hg 5d": {"electrons_per_atom": 10.0, "centre_eV": -6.06, "lower_mark_eV": -6.3, "upper_mark_eV": -4.7}, "Mn 3d": {"electrons_per_atom": 5.2, "centre_eV": -3.29, "lower_mark_eV": -4.0, "upper_mark_eV": -1.1}, "Br 4p": {"electrons_per_atom": 5.6, "centre_eV": -1.83, "lower_mark_eV": -3.8, "upper_mark_eV": -0.7}}, "shares_within_0.3_eV_of_the_valence_band_top_percent": {"Br 4p": 77, "Mn 3d": 19, "Hg 5d": 2, "the rest": 2}, "shares_within_0.3_eV_of_the_conduction_band_bottom_percent": {"Br 4p": 31, "Mn 3d": 1, "the rest": 68}, "shares_of_the_highest_filled_state_percent": {"Br 4p": 78, "Mn 3d": 17, "Hg 5d": 4, "the rest": 1}, "shares_of_the_lowest_empty_state_percent": {"Br 4p": 27, "the rest": 73}}, "ground_state": {"method": "r²SCAN+U+rVV10", "program": "our DFT code", "energy_above_hull_meV_per_atom": 11, "magnetic_order": "antiferromagnetic"}, "notes_on_the_results": {"notes": ["The highest energy at which Cs 5p holds most of the states is −7.00 eV, and the next band begins 0.65 eV above that.", "The rest of the states lies in shells that aren't named, such as most elements' outer s, or in no orbital, as between the atoms. At the conduction-band bottom it is so large that the named shells are a poor description. Most metals' empty p shells aren't projected on, so their neighbours' counts and shares take in part of that weight."]}, "run_times": {"this_property": ["Our DFT code, r²SCAN+U+rVV10 single point with density of states (30 atoms, 48 k-points, 320-point k-mesh for the density of states, spin-polarised): 15 min on 16 vCPUs (Intel Xeon)."]}}